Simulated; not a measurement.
{"formula": "TlBeGaCl4", "space_group": "P2_1/m", "property": "spin–orbit splittings at the band edges", "method": {"name": "r²SCAN with spin–orbit coupling", "program": "dft", "known_error": "In our tests on 11 semiconductors with no atom heavier than tellurium, r²SCAN's split-off energies were typically 5% under the measured ones (in Carrier and Wei, arXiv:cond-mat/0403409), while its gaps are usually too narrow, and its spin splittings have had only one test against measurement (Sakano et al., arXiv:1205.3005)."}, "notes": ["The bands, and so the gap, were made self-consistent with spin–orbit coupling, with no atom moved.", "The crystal has an inversion, which with time reversal keeps every level twofold, so no band's spins are split.", "Coordinates of k are in the reciprocal axes of the conventional cell.", "The remaining notes are on the crystal's structure and ground state.", "Without spin–orbit coupling, the gap in r²SCAN+rVV10 of a halide of Tl or Pb is typically about 10% too narrow."], "values": {"r²SCAN_gap_without_the_coupling_eV": 3.39, "r²SCAN_gap_with_the_coupling_eV": 3.31, "valence_top_at": "zone-boundary point k = (0.5, 0, 0)", "conduction_bottom_at": "near k = (0.5, 0.33, 0)", "valence_spin_splitting_meV": 0, "valence_spin_splitting_coefficient_α_eV_Å": 0, "conduction_spin_splitting_meV": 0, "conduction_spin_splitting_coefficient_α_eV_Å": 0}, "structure": {"cell": {"a": 6.127, "b": 6.63, "c": 9.114, "beta": 112.37}, "sites": [["Tl", "2e", 0.16, 0.25, 0.4046], ["Be", "2e", 0.6854, 0.25, 0.7809], ["Ga", "2e", 0.3003, 0.25, 0.982], ["Cl", "2e", 0.867, 0.25, 0.0231], ["Cl", "2e", 0.9199, 0.25, 0.6739], ["Cl", "4f", 0.5183, 0.5023, 0.2824]], "relaxed_in": "r²SCAN+rVV10", "starting_structure": "a calculated one from the Alexandria database"}, "ground_state": {"method": "r²SCAN+rVV10", "program": "dft", "energy_above_hull_meV_per_atom": 52, "magnetic_order": "none"}, "notes_on_the_results": {"notes": ["Without the coupling, neither edge is a threefold level that lies clear of the other bands, so no split-off energy is given."]}, "run_times": {"this_property": ["r²SCAN single point (14 atoms, 24 k-points): 12 s on 4 vCPUs (Intel Xeon).", "r²SCAN single point (14 atoms, 120 k-points): 6 s on 16 vCPUs (AMD EPYC).", "r²SCAN single point with band energies (14 atoms, 24 k-points, bands at 76 k-points): 16 s on 16 vCPUs (Intel Xeon).", "r²SCAN single point with band energies, 2 runs (14 atoms, 24 k-points): 17 s (bands at 9 k-points) and 28 s (bands at 32 k-points) on 4 vCPUs (Intel Xeon).", "r²SCAN+SOC single point with band energies (14 atoms, 24 k-points, with a search for the band edges over many further k-points): 12 s on 16 vCPUs (AMD EPYC).", "Together these used 13 vCPU-minutes."]}}